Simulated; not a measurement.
{"material": "amorphous SiO₂/largely crystalline HfO₂ with an oxide layer of 50% Ce and 50% Nb", "family": "dipole layers between amorphous silica and largely crystalline hafnia", "design": {"dopant": "Nb", "codopant": "Ce", "share": 50}, "added_cations_1e14_per_cm2": {"Ce": 3.63, "Nb": 3.63}, "method": "Learned potentials made this structure. NEP89 quenched the two films, and PET-MAD relaxed them, and then, with every mass set to 25 u, melted the middle of the stack at 5000 K, held it at 3200 K for 4.5 ps, cooled it to 1400 K in 9 ps and then to 100 K, and relaxed it. r²SCAN at 500 eV (PAW, Γ point, dipole correction) then relaxed it for up to 12 steps, towards 0.12 eV/Å. Atoms tagged 0 stayed where the potentials put them, and those tagged 2 moved as one body. The undoped stacks' and crystalline oxides' values were calculated beforehand in the DFT code, with the same PAW files. A threshold shift is the vacuum step of a blank, which is the same stack with a layer of HfO₂, less this stack's.", "check_against_measurements": "This method missed its check: for six elements, differences between mean shifts were 0.32 V off, where 0.25 was allowed and predicting no change gives 0.44. That supports a large change's direction, and not its size. The other quantities are unchecked. No measured shift was compared for Ce. No measured shift was compared for Nb.", "limits": "There is no silicon channel, gate metal or fixed charge, and the layer was put at the interface by hand. The potentials have no explicit long-range electrostatics. PET-MAD's energies favour large dipoles more than r²SCAN's do, so it probably exaggerates differences between layers. The slab's free faces can set its gap. The melt's height is fixed by an assumed volume for each oxide, which the added thickness mostly repeats.", "note": "This is one small glass. Its step scatters from glass to glass by 0.6 to 1.2 V, depending on the layer, so only the mean of many is a prediction. A state's shares are as the DFT code divides it among the atoms, and another division would give other shares.", "zero_of_the_shifts": "The blank only adds HfO₂ to HfO₂, which should shift nothing, yet its vacuum step lies 0.26 ± 0.05 V from that of the stack with no layer, for an unknown cause. So the zero of these shifts is unsure by about that much, and those from the blank were mostly more negative than the measured ones.", "threshold_shift_of_all_cells_V": {"mean": -0.477, "standard_error": 0.052, "cells": 123, "mean_from_the_stack_with_no_layer": -0.204}, "r2SCAN": {"vacuum_step_hafnia_less_silica_eV": -0.971, "slab_gap_eV": 1.263, "highest_filled_state_shares": {"Si": 0.0, "O": 0.95, "Hf": 0.05, "Ce": 0.0, "Nb": 0.0}, "lowest_empty_state_shares": {"Si": 0.0, "O": 0.03, "Hf": 0.0, "Ce": 0.97, "Nb": 0.0}, "threshold_shift_V": -0.538, "largest_force_left_eV_per_angstrom": 0.046, "dopants": {"Ce": {"effective_coordination_number": 4.68, "oxygen_bond_angstrom": 2.216, "share_of_its_oxygens_on_Si": 0.39, "share_of_its_oxygens_on_Hf": 0.5}, "Nb": {"effective_coordination_number": 5.08, "oxygen_bond_angstrom": 1.951, "share_of_its_oxygens_on_Si": 0.05, "share_of_its_oxygens_on_Hf": 0.86}}, "Si_O_Si_bridges": 42, "oxygens_on_one_Si": 12, "O_O_bonds": 0}, "structure_from_the_learned_potentials": {"cell_angstrom": [10.5, 10.5, 30.0], "elements": "Si O O O O O O Si O Si O O Si O Si Si O O O O O O O Si O Si Si Si O Si O O Si O Si O O O Si Si O O O O O O Si Si O O O O O O Si Si O O O O O Si Si O O O O Si O Si O Si O Hf Hf O Hf Hf Hf O O Hf Hf O O Hf Hf O Hf O O O O O O O Hf O Hf Hf O O O Hf O O O O O O Hf O O Hf O O O Hf O O O Hf O O O Hf O Hf O O O O O O O Hf Hf O Hf Hf O O O O O O O Ce O Ce O O Nb O O O Nb Nb O O O O Ce O Nb O O Ce O O", "tags": "00010101010100010110011010101001110000010110100111100011001011001011111012222121222122121121212221111221221122111111122222211221112121211221211111111111111111111111111111", "positions_angstrom": [[4.192, 7.309, 6.556], [10.113, 2.678, 7.232], [5.676, 0.878, 5.434], [2.082, 2.104, 11.2], [7.445, 2.252, 6.939], [2.123, 7.492, 10.874], [2.158, 2.069, 6.71], [5.469, 8.566, 11.905], [2.629, 6.923, 6.328], [0.877, 7.05, 17.809], [1.363, 6.406, 8.656], [3.812, 3.892, 10.792], [7.486, 5.762, 8.89], [6.693, 7.176, 8.777], [5.198, 10.013, 6.253], [8.535, 0.314, 10.091], [8.448, 8.192, 6.689], [7.573, 5.334, 10.404], [9.384, 6.86, 15.578], [10.499, 6.681, 6.289], [5.989, 3.708, 5.566], [10.197, 9.658, 15.116], [10.2, 6.5, 11.046], [3.377, 1.341, 7.506], [0.208, 5.144, 13.474], [1.363, 6.176, 7.029], [2.524, 8.582, 11.998], [5.959, 2.256, 6.316], [0.974, 0.696, 17.035], [1.162, 3.162, 7.392], [6.44, 9.789, 7.274], [6.255, 2.07, 13.019], [1.146, 6.342, 10.288], [9.855, 0.137, 10.996], [8.837, 1.728, 7.537], [5.156, 6.067, 6.196], [8.263, 9.516, 9.092], [6.666, 4.734, 7.936], [5.213, 7.354, 9.394], [9.831, 6.233, 12.627], [4.788, 8.552, 5.65], [6.0, 9.893, 12.662], [4.803, 6.174, 10.428], [4.737, 2.256, 7.416], [7.194, 0.705, 10.894], [1.644, 3.34, 8.948], [6.424, 5.077, 6.342], [6.016, 0.91, 11.95], [1.545, 8.689, 13.251], [2.065, 7.192, 18.915], [6.462, 5.198, 15.332], [8.926, 6.031, 8.207], [8.643, 1.626, 9.144], [3.774, 10.405, 6.922], [3.064, 0.903, 10.619], [7.07, 5.828, 11.848], [4.245, 7.67, 8.153], [7.83, 5.786, 5.841], [5.237, 8.714, 10.31], [1.404, 4.589, 6.705], [5.767, 7.444, 19.517], [10.309, 3.75, 14.303], [8.938, 6.659, 6.696], [8.978, 0.225, 6.924], [4.32, 7.494, 17.359], [2.813, 1.052, 9.003], [9.802, 7.678, 13.332], [2.25, 3.545, 10.435], [1.523, 4.89, 10.904], [4.397, 5.132, 11.685], [6.631, 7.399, 12.08], [8.029, 9.513, 7.482], [0.68, 3.704, 15.654], [9.372, 1.337, 24.139], [4.124, 9.17, 23.038], [0.625, 7.731, 24.563], [5.873, 1.335, 24.14], [6.805, 3.438, 14.434], [9.372, 6.586, 24.138], [4.232, 9.421, 20.853], [2.374, 8.054, 22.746], [7.622, 9.173, 23.042], [2.373, 6.583, 24.135], [2.224, 0.868, 14.51], [0.619, 5.29, 24.505], [0.623, 3.92, 23.037], [9.536, 5.355, 20.359], [7.618, 5.293, 24.512], [2.211, 0.165, 20.375], [0.605, 9.482, 20.978], [7.624, 2.485, 24.566], [7.886, 6.688, 20.338], [5.873, 2.806, 22.75], [1.509, 6.362, 16.442], [7.624, 7.734, 24.566], [4.122, 7.731, 24.564], [7.621, 3.923, 23.04], [4.19, 4.176, 20.908], [2.248, 4.173, 16.769], [6.348, 0.696, 17.037], [7.509, 9.445, 20.937], [2.373, 2.803, 22.745], [4.121, 2.482, 24.564], [0.704, 7.93, 15.063], [7.618, 0.044, 24.514], [9.361, 0.084, 22.555], [4.569, 0.207, 16.378], [7.853, 10.132, 16.218], [0.625, 2.482, 24.563], [2.368, 0.079, 22.553], [2.087, 5.622, 20.488], [3.88, 6.633, 20.47], [0.289, 8.443, 17.22], [4.09, 3.068, 19.123], [8.33, 1.547, 18.055], [2.434, 8.907, 15.712], [10.427, 2.448, 13.37], [0.623, 9.17, 23.038], [9.371, 8.058, 22.75], [5.868, 0.082, 22.554], [0.619, 0.04, 24.507], [4.123, 3.92, 23.037], [2.369, 5.329, 22.553], [3.852, 1.471, 20.343], [3.747, 4.82, 15.756], [5.873, 6.583, 24.139], [5.867, 5.332, 22.552], [5.771, 0.278, 20.438], [0.588, 1.261, 19.94], [7.69, 7.426, 17.588], [4.123, 0.04, 24.51], [2.568, 4.526, 18.77], [5.874, 8.056, 22.751], [8.687, 4.195, 18.6], [9.36, 5.333, 22.553], [5.781, 5.612, 20.48], [9.501, 0.238, 20.491], [9.372, 2.807, 22.75], [2.373, 1.334, 24.137], [9.769, 10.264, 17.097], [4.122, 5.289, 24.509], [5.881, 4.256, 18.933], [7.61, 4.137, 20.894], [0.597, 4.115, 20.901], [2.883, 9.718, 18.707], [4.024, 8.281, 12.565], [6.192, 9.756, 18.719], [7.954, 8.874, 14.326], [5.933, 4.764, 12.303], [0.212, 0.386, 12.979], [2.431, 10.053, 11.267], [8.612, 10.467, 13.315], [7.52, 8.217, 19.233], [8.336, 5.592, 12.779], [6.463, 2.363, 15.96], [6.042, 7.947, 14.783], [2.65, 0.218, 16.126], [3.885, 8.076, 18.998], [3.694, 5.698, 12.98], [5.804, 1.786, 18.8], [0.446, 6.646, 20.811], [8.74, 3.812, 14.83], [4.553, 6.598, 15.115], [3.194, 2.493, 17.377], [7.504, 2.86, 19.232], [10.213, 6.075, 18.366], [7.7, 1.5, 20.603], [8.402, 5.541, 16.689], [4.593, 1.046, 11.129], [9.097, 9.523, 18.906]]}, "structure_after_r2SCAN": {"cell_angstrom": [10.5, 10.5, 30.0], "elements": "Si O O O O O O Si O Si O O Si O Si Si O O O O O O O Si O Si Si Si O Si O O Si O Si O O O Si Si O O O O O O Si Si O O O O O O Si Si O O O O O Si Si O O O O Si O Si O Si O Hf Hf O Hf Hf Hf O O Hf Hf O O Hf Hf O Hf O O O O O O O Hf O Hf Hf O O O Hf O O O O O O Hf O O Hf O O O Hf O O O Hf O O O Hf O Hf O O O O O O O Hf Hf O Hf Hf O O O O O O O Ce O Ce O O Nb O O O Nb Nb O O O O Ce O Nb O O Ce O O", "tags": "00010101010100010110011010101001110000010110100111100011001011001011111012222121222122121121212221111221221122111111122222211221112121211221211111111111111111111111111111", "positions_angstrom": [[4.192, 7.309, 6.556], [10.113, 2.678, 7.232], [5.676, 0.878, 5.434], [2.014, 2.082, 11.199], [7.445, 2.252, 6.939], [2.081, 7.457, 10.858], [2.158, 2.069, 6.71], [5.36, 8.531, 11.902], [2.629, 6.923, 6.328], [0.533, 6.935, 17.672], [1.363, 6.406, 8.656], [3.747, 3.871, 10.763], [7.486, 5.762, 8.89], [6.693, 7.176, 8.777], [5.198, 10.013, 6.253], [8.481, 0.315, 10.079], [8.448, 8.192, 6.689], [7.528, 5.296, 10.393], [9.079, 6.931, 15.424], [10.499, 6.681, 6.289], [5.989, 3.708, 5.566], [9.966, 9.631, 15.047], [10.126, 6.518, 10.966], [3.377, 1.341, 7.506], [0.082, 5.262, 13.45], [1.363, 6.176, 7.029], [2.411, 8.57, 11.975], [5.959, 2.256, 6.316], [0.695, 0.612, 16.966], [1.162, 3.162, 7.392], [6.44, 9.789, 7.274], [6.096, 2.024, 12.961], [1.096, 6.322, 10.27], [9.774, 0.095, 11.0], [8.837, 1.728, 7.537], [5.156, 6.067, 6.196], [8.263, 9.516, 9.092], [6.666, 4.734, 7.936], [5.213, 7.354, 9.394], [9.711, 6.306, 12.538], [4.788, 8.552, 5.65], [5.939, 9.857, 12.624], [4.776, 6.138, 10.375], [4.737, 2.256, 7.416], [7.103, 0.694, 10.828], [1.644, 3.34, 8.948], [6.424, 5.077, 6.342], [5.93, 0.86, 11.892], [1.424, 8.61, 13.215], [1.71, 7.016, 18.786], [6.242, 5.109, 15.234], [8.926, 6.031, 8.207], [8.643, 1.626, 9.144], [3.774, 10.405, 6.922], [2.973, 0.873, 10.615], [6.976, 5.796, 11.815], [4.245, 7.67, 8.153], [7.83, 5.786, 5.841], [5.178, 8.704, 10.308], [1.404, 4.589, 6.705], [5.381, 7.26, 19.332], [10.121, 3.796, 14.122], [8.938, 6.659, 6.696], [8.978, 0.225, 6.924], [3.953, 7.373, 17.195], [2.813, 1.052, 9.003], [9.626, 7.774, 13.183], [2.181, 3.528, 10.45], [1.432, 4.868, 10.91], [4.339, 5.113, 11.626], [6.509, 7.356, 12.052], [8.029, 9.513, 7.482], [0.441, 3.631, 15.491], [8.964, 1.11, 23.944], [3.716, 8.943, 22.843], [0.218, 7.504, 24.367], [5.465, 1.108, 23.944], [6.621, 3.336, 14.383], [8.964, 6.359, 23.943], [3.852, 9.208, 20.66], [1.966, 7.827, 22.55], [7.214, 8.946, 22.846], [1.966, 6.356, 23.94], [1.915, 0.888, 14.421], [0.212, 5.064, 24.31], [0.215, 3.693, 22.841], [9.166, 5.182, 20.184], [7.21, 5.066, 24.316], [1.777, -0.026, 20.192], [0.197, 9.293, 20.775], [7.216, 2.258, 24.37], [7.481, 6.471, 20.139], [5.466, 2.579, 22.555], [1.178, 6.271, 16.303], [7.217, 7.508, 24.371], [3.715, 7.505, 24.369], [7.214, 3.696, 22.844], [3.784, 3.969, 20.712], [2.012, 4.088, 16.573], [6.071, 0.533, 16.912], [7.112, 9.237, 20.749], [1.966, 2.576, 22.549], [3.713, 2.255, 24.369], [0.487, 7.918, 14.976], [7.21, -0.183, 24.319], [8.953, -0.143, 22.359], [4.317, 0.15, 16.188], [7.588, 9.986, 16.111], [0.218, 2.255, 24.368], [1.961, -0.148, 22.358], [1.721, 5.41, 20.313], [3.51, 6.444, 20.33], [0.008, 8.364, 17.137], [3.736, 2.878, 18.944], [8.1, 1.307, 18.04], [2.151, 8.932, 15.664], [10.272, 2.584, 13.097], [0.216, 8.943, 22.842], [8.964, 7.831, 22.555], [5.461, -0.144, 22.359], [0.212, -0.186, 24.311], [3.715, 3.694, 22.842], [1.962, 5.102, 22.357], [3.471, 1.262, 20.124], [3.526, 4.745, 15.61], [5.466, 6.356, 23.943], [5.459, 5.105, 22.357], [5.371, 0.106, 20.263], [0.17, 1.073, 19.755], [7.284, 7.265, 17.396], [3.716, -0.186, 24.314], [2.243, 4.356, 18.574], [5.466, 7.83, 22.555], [8.307, 4.029, 18.402], [8.953, 5.106, 22.358], [5.38, 5.437, 20.296], [9.063, 0.069, 20.302], [8.965, 2.581, 22.555], [1.966, 1.107, 23.942], [9.479, 10.184, 17.027], [3.715, 5.063, 24.313], [5.496, 4.086, 18.755], [7.226, 3.917, 20.699], [0.205, 3.916, 20.679], [2.521, 9.554, 18.535], [3.913, 8.301, 12.557], [5.827, 9.592, 18.544], [7.788, 8.866, 14.193], [5.853, 4.719, 12.265], [0.041, 0.451, 12.987], [2.315, 10.03, 11.239], [8.456, 10.632, 13.34], [7.138, 8.04, 19.064], [8.245, 5.635, 12.742], [6.37, 2.27, 15.937], [5.904, 7.894, 14.659], [2.374, 0.242, 16.051], [3.507, 7.912, 18.859], [3.618, 5.702, 12.897], [5.467, 1.623, 18.632], [0.077, 6.444, 20.639], [8.546, 3.807, 14.651], [4.389, 6.555, 15.029], [2.877, 2.332, 17.139], [7.148, 2.706, 19.082], [9.846, 5.958, 18.189], [7.269, 1.315, 20.472], [8.158, 5.501, 16.503], [4.5, 0.977, 11.115], [8.725, 9.287, 18.756]]}, "run_times": ["melt and quench of 2 cells with the learned potential PET-MAD, 64 runs (170 atoms): 2,594 to 6,460 s each on 4 vCPUs (AMD EPYC, Intel Xeon).", "r²SCAN relaxation, 128 runs (170 atoms): 470 to 13,228 s each on 16 vCPUs (AMD EPYC, Intel Xeon).", "HSE06 single point, 4 runs (170 atoms): 803 to 1,091 s each on 16 vCPUs (AMD EPYC)."]}